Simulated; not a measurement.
{"formula": "Co(BF4)F", "space_group": "C2/c", "property": "magnetic ground state among collinear orders", "method": {"name": "r²SCAN+U (U = 2.3 eV on Co)", "program": "dft", "known_error": "On oxides and halides with a U in our tests, it told rightly whether a magnet has a net moment or is an antiferromagnet in 158 of 184, missed measured ordered moments by 0.3 μB on average, and gave an order to 10 of 11 that really have none. Its competing phases and elements may have used one too. Put on one zero, their energies agreed within 0.13 meV per atom in nine of ten, but about one magnetic run in fifty ended in another state."}, "notes": ["The moments are spins alone, and a site's is that within a sphere whose radius is about 0.4 of its atom's shortest bond.", "In our tests on five chlorides and bromides, the gap in r²SCAN with a U was up to 1.5 eV too narrow. We have tested no fluoride, whose gap may be several eV too narrow."], "caution": "Some of these results are doubtful; see the notes after them.", "structure": {"cell": {"a": 6.788, "b": 8.25, "c": 7.151, "beta": 116.93}, "sites": [["Co", "4a", 0, 0, 0], ["B", "4e", 0, 0.3279, 0.25], ["F", "4e", 0, 0.9159, 0.25], ["F", "8f", 0.0903, 0.2302, 0.1478], ["F", "8f", 0.1658, 0.4259, 0.3982]], "relaxed_in": "r²SCAN+U (U = 2.3 eV on Co)", "starting_structure": "a guess, made by putting other elements into another crystal's structure, and relaxing or resizing it with learned potentials"}, "values": {"magnetic_order": "antiferromagnetic", "kind_of_order_is_decided_in_this_method": true, "net_moment_μB_per_formula_unit": 0.0, "site_moments_μB": {"Co": [2.58, -2.58]}, "list_of_orders": [{"order": "the ground state's order (spins opposed in all of the Co–Co pairs at 3.58 Å and all at 5.34 Å)", "energy_meV_per_magnetic_atom": -5.4}, {"order": "spins opposed in all of the Co–Co pairs at 3.58 Å and half at 5.34 Å", "energy_meV_per_magnetic_atom": -5.3}, {"order": "spins opposed in all of the Co–Co pairs at 3.58 Å and none at 5.34 Å", "energy_meV_per_magnetic_atom": -5.2}, {"order": "spins opposed in half of the Co–Co pairs at 3.58 Å and all at 5.34 Å", "energy_meV_per_magnetic_atom": -2.7}, {"order": "parallel spins", "energy_meV_per_magnetic_atom": 0}]}, "ground_state": {"method": "r²SCAN+U", "program": "dft", "energy_above_hull_meV_per_atom": 0}, "notes_on_the_results": {"notes": ["By their coarse meshes of k-points, the list's energies can be several meV off.", "Spins are opposed in all of the Co–Co pairs at 3.58 Å. The spins form alternating (1 0 −1) layers, 3.0 Å apart.", "This is the lowest state found from ten collinear starts. The list's distances and energies, per Co, are from rougher runs with fewer k-points, on the structure relaxed from parallel spins. With the full k-points, and relaxed only where that promised a gain, this state lies 5.4 meV per Co below parallel spins. Relaxing this order promised next to no gain, so its structure is the one to which the parallel start relaxed. The list leaves out further states, from −2.6 up.", "The electrons with a U may settle in several states, and this is the lowest that a search found in this cell."]}}